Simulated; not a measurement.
{"formula": "Ca4As2N", "space_group": "I4/mmm", "property": "optical response and colour of a metal", "method": {"name": "r²SCAN", "program": "dft", "known_error": "In our tests on 21 metals, its reflectance near 633 nm missed the measured one by 4 percentage points in the median, but by 19 to 28 in copper, TiN and AuAl₂, and in an earlier test by 38 in VN."}, "notes": ["The spectrum is that of independent particles, without local fields or spin–orbit coupling. The free electrons' damping isn't calculated, but taken as 0.1 eV. The transitions between bands are smeared by 0.1 eV, and their lifetimes, which would smooth peaks and dips, are left out.", "A reflectance is a flat surface's at normal incidence, and the colour is that of its mirror reflection in daylight. They and ε are means over polarisations. The film is free-standing and has that mean ε, and the sunlight is AM1.5G. The sphere is far smaller than the wavelength, and a value for a range is a mean over photon energy. The dip is the lowest clear local minimum from 390 to 750 nm, and its place is only rough.", "The lowest plasmon is taken as the first energy at which ε₁ rises through zero with an ε₂ under 2, or under 5 if that zero is sharp. The strongest peak of energy loss can lie far higher."], "structure": {"cell": {"a": 4.631, "c": 15.194}, "sites": [["Ca", "4c", 0, 0.5, 0], ["Ca", "4e", 0, 0, 0.1661], ["As", "4e", 0, 0, 0.3622], ["N", "2a", 0, 0, 0]], "relaxed_in": "r²SCAN", "starting_structure": "a calculated one from the Alexandria database"}, "values": {"unscreened_plasma_energy_of_free_electrons_eV": 2.45, "least_unscreened_plasma_energy_over_polarisations_eV": 1.97, "polarisation_of_plasmon_and_onset": "across c", "lowest_plasmon_eV": 1.57, "interband_onset_eV": null, "width_of_clear_window_above_plasmon_eV": 1.29, "reflectance_percent": {"450 nm": 21, "550 nm": 13, "633 nm": 7, "650 nm": 6}, "permittivity_at_633_nm": {"ε1": 2.9, "ε2": 0.28}, "dip_in_reflectance": {"wavelength_nm": 700, "reflectance_percent": 2}, "interband_ε2": {"0.5 eV": 23, "0.75 eV": 11, "1 eV": 8.9, "1.25 eV": 4.8, "1.5 eV": 1.9, "2 eV": 0.17, "3 eV": 1.2, "5 eV": 7.6}, "colour_CIELAB": {"L*": 42, "a*": -4, "b*": -18, "C*": 18}, "sunlight_absorbed_by_an_opaque_piece_percent": 68, "daylight_through_a_10_nm_film_percent": 94, "width_of_hyperbolic_range_eV": 0.06, "absorption_of_a_small_sphere_in_water_um2_per_um3": {"400 to 700 nm": 1.3, "700 to 1350 nm": 21}, "mean_interband_ε2_from_800_to_2500_nm": 9.1}, "ground_state": {"method": "r²SCAN", "program": "dft", "energy_above_hull_meV_per_atom": 59, "magnetic_order": "none"}, "notes_on_the_results": {"notes": ["The free electrons' plasma energy is 2.45 eV (2.7 across c and 2.0 along c). The plasmon is given for light polarised across c, where the crystal conducts best. With the transitions between bands, the lowest plasmon lies at 1.57 eV, where that polarisation's ε₁ rises through zero and ε₂, with the free electrons' part, is 0.62. By axis, the lowest plasmons are: 1.57 eV across c and 1.71 eV (a zero at 0.39 eV is too damped) along c.", "Up to 8 eV, the mean ε₂ of the transitions between bands has local peaks of 24 at 0.5 eV and 12 at 4.0 eV. For light polarised across c, the ε₂ of the transitions between bands is already over 1 at 0.3 eV, the lowest energy that is looked at, so no onset is given. But it falls under 1 higher up. Counting only energies below 5 eV, it stays there longest from 1.47 eV, and that stretch ends at 2.86 eV. It stays under 1 from the plasmon up to 2.86 eV, which is a clear window of 1.29 eV.", "At 633 nm, depending on the polarisation, it reflects 8% across c and 5% along c, a contrast of 2 points by the unrounded values.", "Between 0.5 and 5 eV, a small sphere of it in water absorbs with its most prominent peak at 1.58 eV, where its cross-section for each volume is 47 μm² per μm³ and ε is −3.3 + 1.3i for the polarisation that absorbs most. The sphere's plasmon needs ε₁ near −3.5 and a small ε₂.", "From 1.62 eV to 1.68 eV the crystal is hyperbolic: ε₁ is negative for one polarisation and positive for another, and in both larger in size than ε₂. The loss matters least at 1.66 eV, where ε is 0.98 + 0.43i across c and −1.0 + 0.47i along c. Its lower end is set by the positive ε₁, and just beyond it ε is 0.46 + 0.52i across c. Its upper end is set by the negative ε₁, and just beyond it ε is −0.39 + 0.39i along c."]}, "run_times": {"this_property": ["r²SCAN single point with independent-particle optics (7 atoms, 400 k-points, 200-point k-mesh for the optics, 104 bands, k·p interpolation between the k-points): 42 s on 4 vCPUs (AMD EPYC)."]}}